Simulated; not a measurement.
{"formula": "Ca2HfWO6", "space_group": "P2_1/c", "property": "Bader charges", "method": {"name": "r²SCAN+U (U = 3 eV on W), with Bader's analysis of the density", "program": "our DFT code", "known_error": "In our tests on over 100 crystals, our DFT code's and VASP's mean charges of an element differed by 0.01 e in the median, and by about 0.3 e at most, in perchlorates, where our DFT code's match a calculation with all the electrons."}, "notes": ["A Bader charge is not an oxidation state: in a salt it's usually smaller, and in an alloy it also counts how the atoms share the space.", "Our own script averages the atoms' charges, and gives any maximum of the density on a bond between two like atoms of a non-metal or metalloid to those atoms.", "The values leave out spin–orbit coupling.", "The remaining notes are on the crystal's structure and ground state.", "The gap in r²SCAN+U may be too narrow, but a U on Mo or W can also open a gap in a crystal that is really a metal.", "The magnetic orders were compared without spin–orbit coupling, which is strong on W, and can change which is lowest.", "r²SCAN+U can choose the wrong magnetic order, or give one to a crystal that really has none."], "caution": "The crystal's structure or ground state is in some doubt; see the notes after the results.", "values": {"mean_charges_e": {"Ca": 1.6, "Hf": 2.66, "W": 2.49, "O": -1.39}, "mean_basin_volumes_Å3": {"Ca": 11.6, "Hf": 9.8, "W": 11.0, "O": 13.3}}, "structure": {"cell": {"a": 5.537, "b": 5.702, "c": 9.626, "beta": 125.27}, "sites": [["Ca", "4e", 0.2655, 0.052, 0.7494], ["Hf", "2a", 0, 0, 0], ["W", "2d", 0.5, 0, 0.5], ["O", "4e", 0.1525, 0.034, 0.2538], ["O", "4e", 0.2538, 0.7062, 0.056], ["O", "4e", 0.3555, 0.2084, 0.0524]], "relaxed_in": "r²SCAN+U (U = 3 eV on W)", "starting_structure": "a guess, made by putting other elements into a known structure and scaling its cell"}, "ground_state": {"method": "r²SCAN+U", "program": "our DFT code", "energy_above_hull_meV_per_atom": 60, "magnetic_order": "antiferromagnetic"}, "notes_on_the_results": {"notes": ["The remaining notes are on the crystal's structure and ground state.", "The lowest calculated mixture of competing phases rests on the fitted energy of W, with which that metal's compounds are usually off by 0.1 eV for each of its atoms, and seldom by over 0.3. Alloys and other metal-rich compounds of W are left out in r²SCAN+U, and one of them might lower the mixture."]}, "run_times": {"this_property": ["Our DFT code, r²SCAN+U single point with Bader charges (40 atoms, 96 k-points, spin-polarised): 4.7 min on 16 vCPUs (AMD EPYC)."]}}